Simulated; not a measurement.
{"formula": "BaYAuTe3", "space_group": "Cmcm", "property": "orbital make-up of the electronic states", "method": {"name": "r²SCAN+rVV10, with Löwdin's projections of the states", "program": "our DFT code", "known_error": "In our tests on 61 crystals, our DFT code and VASP agreed within 0.05 eV on a centre and 1 point on a share nine times in ten, but another choice of orbitals often changes a share by 10 to 60% of itself, and typically moves a centre by 0.1 eV, or by 0.3 for an early metal's d and 0.7 for a metal's p."}, "notes": ["Our DFT code projects the states on free atoms' orbitals, made orthogonal by Löwdin's method, and our own script averages over energy, so counts and shares are approximate.", "A shell's centre is the mean energy of the middle 80% of its filled states, over all its element's atoms, and its marks are the means around their 10% and 90% points. Its count includes its share of the bonds, so a formally empty shell has one too.", "Energies are from the valence-band top, and states are counted down to −12 eV, or −17 for Ba 5p, Y 4d, Te 5s and Te 5p. A shell may have gaps between its marks, so its centre is a mean and needn't be a level. Weight in a distant band can pull a mark far out, and the centre too.", "The shares of the highest filled and the lowest empty state are means over any states that are degenerate with them. Those within 0.3 eV can differ, since a flatter band nearby can outweigh that state.", "The rest of the states lies in shells that aren't named, such as most elements' outer s, or in no orbital, as between the atoms. Most metals' empty p shells aren't projected on, so their neighbours' counts and shares take in part of that weight.", "The empty d shell of Ba is projected on for the shares, and not for the counts.", "The d shells of Ba and Y are wide enough to take in part of the neighbours' states, so their weight in the filled states can be too high.", "These states are calculated without spin–orbit coupling, which would split Au 5d, Ba 5p and Te 5p.", "The remaining notes are on the crystal's structure and ground state.", "Without spin–orbit coupling, a narrow gap in r²SCAN+rVV10 of a compound of Sb, Te, Hg or Tl can be too wide as well as too narrow.", "With spin–orbit coupling a gap in r²SCAN+rVV10 is usually too narrow, so it needn't be nearer the real one than the gap without."], "values": {"filled_shells": {"Ba 5p": {"electrons_per_atom": 6.0, "centre_eV": -13.83, "lower_mark_eV": -14.0, "upper_mark_eV": -13.2}, "Y 4d": {"electrons_per_atom": 1.9, "centre_eV": null, "lower_mark_eV": null, "upper_mark_eV": -1.3}, "Au 5d": {"electrons_per_atom": 9.8, "centre_eV": -4.31, "lower_mark_eV": -5.1, "upper_mark_eV": -1.9}, "Te 5s": {"electrons_per_atom": 1.8, "centre_eV": -11.2, "lower_mark_eV": -11.8, "upper_mark_eV": -9.0}, "Te 5p": {"electrons_per_atom": 4.8, "centre_eV": -2.68, "lower_mark_eV": -4.9, "upper_mark_eV": -1.0}}, "shares_within_0.3_eV_of_the_valence_band_top_percent": {"Te 5p": 79, "Au 5d": 14, "Ba 5d": 3, "Y 4d": 2, "the rest": 2}, "shares_within_0.3_eV_of_the_conduction_band_bottom_percent": {"Y 4d": 55, "Ba 5d": 28, "Te 5p": 6, "Au 5d": 3, "Te 5s": 1, "the rest": 7}, "shares_of_the_highest_filled_state_percent": {"Te 5p": 84, "Au 5d": 13, "Ba 5d": 2, "the rest": 2}, "shares_of_the_lowest_empty_state_percent": {"Y 4d": 55, "Ba 5d": 28, "Te 5p": 5, "Au 5d": 4, "Te 5s": 1, "the rest": 7}}, "structure": {"cell": {"a": 4.456, "b": 14.927, "c": 11.406}, "sites": [["Ba", "4c", 0, 0.2424, 0.25], ["Y", "4a", 0, 0, 0], ["Au", "4c", 0, 0.5359, 0.25], ["Te", "4c", 0, 0.9213, 0.25], ["Te", "8f", 0, 0.3597, 0.5506]], "relaxed_in": "r²SCAN+rVV10", "starting_structure": "a calculated one from the Alexandria database"}, "ground_state": {"method": "r²SCAN+rVV10", "program": "our DFT code", "energy_above_hull_meV_per_atom": 0, "magnetic_order": "none"}, "notes_on_the_results": {"notes": ["Part of Y 4d lies far down, among the s bands, which pull its lower mark down to −9.4 eV, and can pull its centre too, which comes out at −3.18 eV, so neither is given as a value.", "The highest energy at which Ba 5p holds most of the states is −13.65 eV, and the next band begins 1.50 eV above that."]}, "run_times": {"this_property": ["Our DFT code, r²SCAN+rVV10 single point with density of states, 2 runs (12 atoms, 147 k-points, 845-point k-mesh for the density of states): 41 to 44 s each on 16 vCPUs (AMD EPYC).", "Of these, the runs added for the analysis of the shells (methods run: r²SCAN+rVV10) used 12 vCPU-minutes.", "Of these, the runs added for the analysis of the band edges (methods run: r²SCAN+rVV10) used 11 vCPU-minutes.", "A calculation may also rest on runs that weren't added for it."]}}